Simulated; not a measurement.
{"formula": "C22H20CuN4O6", "space_group": "P-1", "property": "refractive index and optical absorption", "method": {"name": "r²SCAN+rVV10 by independent particles, moved to HSE06's gap, without excitons, local fields, phonons or spin–orbit coupling", "program": "dft", "known_error": "We have no test on magnets, and in our tests on 54 other crystals with direct gaps over 1.2 eV, it missed the refractive index measured below the gap by 3% on average."}, "notes": ["In a magnet one shift for all transitions is crude, and those within an ion's own shell, which colour many such crystals, are missing. Local fields would lower the index and the absorption most for light polarised perpendicular to its chains.", "The onsets share the error of HSE06's gap. In our tests on nine magnetic oxides of copper, HSE06's gap was always wider than the measured one, by 1.4 eV on average.", "Coordinates of k are in the reciprocal axes of the conventional cell.", "The remaining notes are on the crystal's structure and ground state.", "r²SCAN binds monovalent Cu in oxides too weakly against divalent Cu and the metal, by about 0.1 eV for each Cu atom in our test against measurement. So it makes Cu₂O unstable against CuO and Cu, though the real one is stable.", "Without a U, the gap in r²SCAN+rVV10 of a compound with moments on an open d shell can be several times too narrow.", "r²SCAN+rVV10 can choose the wrong magnetic order, or give one to a crystal that really has none."], "caution": "Some of these results are doubtful; see the notes after them.", "structure": {"cell": {"a": 5.247, "b": 9.942, "c": 10.73, "alpha": 66.53, "beta": 75.11, "gamma": 87.49}, "sites": [["N", "2i", 0.1979, 0.8034, 0.5763], ["N", "2i", 0.2176, 0.8346, 0.9821], ["H", "2i", 0.0209, 0.8129, 0.8472], ["H", "2i", 0.2034, 0.5802, 0.854], ["H", "2i", 0.2413, 0.5445, 0.3441], ["H", "2i", 0.2474, 0.0983, 0.3129], ["H", "2i", 0.3005, 0.4594, 0.5147], ["H", "2i", 0.3402, 0.3821, 0.8762], ["H", "2i", 0.4466, 0.8416, 0.1111], ["H", "2i", 0.502, 0.0271, 0.3979], ["H", "2i", 0.4922, 0.4186, 0.3749], ["H", "2i", 0.4732, 0.9862, 0.2555], ["Cu", "1a", 0, 0, 0], ["C", "2i", -0.0017, 0.7968, 0.4149], ["C", "2i", 0.0668, 0.165, 0.7203], ["C", "2i", 0.1016, 0.3213, 0.4613], ["C", "2i", 0.1576, 0.7625, 0.9101], ["C", "2i", 0.1872, 0.8704, 0.4453], ["C", "2i", 0.2645, 0.6319, 0.9142], ["C", "2i", 0.2943, 0.4442, 0.4206], ["C", "2i", 0.3635, 0.0032, 0.3484], ["C", "2i", 0.3989, 0.7812, 0.0546], ["C", "2i", 0.4451, 0.5711, 0.9942], ["C", "2i", 0.483, 0.3477, 0.938], ["O", "2i", 0.0114, 0.6801, 0.6368], ["O", "2i", 0.0573, 0.9551, 0.1808], ["O", "2i", 0.2238, 0.2426, 0.7363]], "relaxed_in": "r²SCAN+rVV10", "starting_structure": "a measured one from the Crystallography Open Database"}, "values": {"refractive_index_at_long_wavelengths": 1.74, "electronic_permittivity": 3.02, "refractive_index_at_589_nm": 1.78, "refractive_index_at_589_nm_by_polarisation": {"at 44° from a": 1.64, "at 6° from b": 1.84, "at 37° from c": 1.84}, "birefringence_at_long_wavelengths": 0.192, "birefringence_at_589_nm": 0.206, "abbe_number": 27, "onset_of_direct_absorption_at_1_per_μm_eV": 3.36, "onset_above_band_gap_eV": 0.03, "onset_of_direct_absorption_at_10_per_μm_eV": 4.85, "direct_absorption_at_589_nm_per_μm": 0, "efficiency_of_an_ideal_solar_cell_0.5_μm_thick_by_direct_absorption_percent": 0.5}, "ground_state": {"method": "r²SCAN+rVV10", "program": "dft", "energy_above_hull_meV_per_atom": 260, "magnetic_order": "ferromagnetic", "kind_of_order_is_decided_in_this_method": false}, "notes_on_the_results": {"notes": ["Every transition is moved up by 1.55 eV, which makes the least direct gap 3.35 eV, as in HSE06. The band gap in HSE06 is 3.32 eV, and without phonons nothing is absorbed between the two.", "The transition across r²SCAN+rVV10's least direct gap, at the zone-boundary point k = (0.5, −0.5, 0), is weak: its Kane energy 2|p|²/m is 0.04 eV, as a mean over polarisations. The first transition at that point whose mean Kane energy is 1 eV or more lies 1.49 eV higher.", "Some polarisation reaches 1 per μm at 3.35 eV, but from 3.49 to 4.13 eV none does, and only at 4.96 eV do they all. The first polarisation lies at 42° from b and the last at 55° from a, 65° apart. In between, the strongest absorption falls back to 0.00 per μm, at 3.71 eV.", "Up to 10 eV, the mean ε₂, smoothed, has 5 peaks, of which the lowest in energy and the most prominent are 3.1 at 5.2 eV, 3.2 at 6.4 eV, 5.5 at 7.3 eV and 1.6 at 8.0 eV.", "A weaker band lies below the main absorption, and the onset at 1 per μm may be either's.", "The remaining notes are on the crystal's structure and ground state.", "Its volume ends 5% smaller and its cell's a ends 9% shorter than in the measured structure from which it began. The calculation leaves out thermal and zero-point expansion.", "The magnetic order is undecided, since the lowest states are too close to rank with confidence."]}, "run_times": {"this_property": ["HSE06 single point with band energies (53 atoms, 16 k-points, bands at 4 k-points, spin-polarised): 84 s on 16 vCPUs (AMD EPYC).", "r²SCAN+rVV10 single point with independent-particle optics, 2 runs (53 atoms, 96 k-points, spin-polarised): 1.8 min (1 k-point for the optics, 68 empty bands) and 39 min (124 empty bands) on 16 vCPUs (AMD EPYC).", "Together these used 11 vCPU-hours."]}}